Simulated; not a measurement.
{"material": "amorphous Si₄O₅N₂", "defect": "Br in place of O", "method": "These results are calculated by density functional theory, in the hybrid HSE06 unless a key names another functional. The film is modelled by 6 periodic cells, with no surface, which were chosen from 32 for a low energy, a wide gap and few dangling bonds. First learned NEP potentials quenched them from the melt at about 4 K/ps and a chosen density, with springs against gas molecules, and the learned PET-MAD-S 1.6 annealed those. r²SCAN then aged each by keeping whichever of over 100 local disturbances lowered it, and r²SCAN+rVV10 relaxed it to zero stress. Plain r²SCAN then relaxed its atoms once more. Each site is a random O atom of a cell. The film only relaxes about the defect, and isn't melted or annealed with it, so an impurity that was there during growth may be bonded otherwise. Our plane-wave PAW DFT code relaxed each charge at fixed volume and spin, first in r²SCAN (500 eV) from distorted starts and from the neighbouring charges' structures, and then in HSE06 (450 eV) from the best of those, at the k-point (¼, ¼, ¼), with Γ too for the band edges. Spin–orbit coupling and zero-point motion are left out. Charged cells have Kumagai and Oba's correction, and vertical levels that of Gake et al., both in our own code, with the film's dielectric constants from perturbation theory in r²SCAN, at Γ in one to three of its cells.", "known_error": "In our tests, mostly on vacancies, H and main-group guests in oxides and nitrides, a site's thermodynamic level in HSE06 moved by 0.05 eV in VASP at the same structures (root mean square), by 0.2 in a cell four times as large, and by 0.2 with 60% more starts, which moved a mean of six sites by 0.1. Most hardly moved, and a few by 1 eV or more. Those starts moved HSE06's vertical levels by 0.4 eV, and formation energies in both HSE06 and r²SCAN by 0.2, apart from two sites in Si₃N₄. Where we compared them, HSE06's gaps of such cells lay from about 1.5 eV under measured ones (SiO₂ and AlN) to about 1 over (Nb₂O₅), so whether a level near an edge is in a real film's gap isn't settled.", "check_against_measurements": "We found no measured level of an identified defect in an amorphous nitride. In HSE06, eleven vertical levels in amorphous oxides were 0.9 eV from measured absorption, photoemission and detrapping energies (root mean square), which misses our bar of 0.6, though an absorption also has the attraction that these leave out. The error in a change was 1.2 eV, against 2.1 for predicting none. HSE06's thermodynamic levels in two silicate glasses failed against redox potentials in melts: under 80% of pairs were in order, and changes were worse than predicting none. A melt compensates each charge and these cells don't, and the errors follow the defect's charge, by about 1 eV for each unit.", "warnings": ["Some of these results are doubtful; see the notes after them."], "definitions": "A level is the Fermi level at which two relaxed charges are equal in energy, whatever barrier lies between them. A vertical level keeps the atoms of its first charge, and has no attraction between electron and hole. Each method's edges are its own highest filled and lowest empty levels of the same cell with nothing added. They can be tail states, and they and the film's own traps can lie on the miscoordinated atoms that a fast quench leaves. U is the level at which a charge gains an electron less that at which it loses one. It is given only at sites where every carrier is on or beside the defect, so its mean needn't be the difference of the mean levels. A carrier counts as spread if under about half of it lies in a sphere of 15 atoms' volume. So small a cell can't hold a shallow, hydrogen-like state. A state with no unpaired electron is spin-restricted. Each method has its own state of each charge, which is the lowest that it found, except that one with a spread carrier has to be 0.7 eV lower to count, and one with a carrier trapped elsewhere 0.5 eV. Charges that weren't tried can be lower, as the film itself can trap further carriers. A bond is any contact within 0.45 Å of the covalent radii's sum that no third atom bridges at over 80°. Formation energies have the Fermi level at the method's own valence edge, and exchange atoms with solid Br₂ and O₂ molecules. They leave out what the glass itself gained, where undoing the defect shows a gain. An atom's spin or share is that in its Voronoi cell.", "charges_tried": ["+1", "0", "−1"], "site": "3 of 6", "place_angstrom": [1.4, 2.96, 7.97], "bonds_of_the_O_that_was_there_in_r2scan": "Si at 1.61, Si at 1.62 Å", "the_host_cells_atoms_by_number_of_bonds_in_r2scan": {"N": {"2": 1, "3": 19}, "O": {"2": 49, "3": 1}, "Si": {"4": 40}}, "structure_before_relaxing_made_from_the_r2scan_host": {"lattice_angstrom": [[11.6, 0.267, -0.137], [0.267, 11.379, 0.111], [-0.137, 0.111, 11.269]], "positions_angstrom": {"N1": [10.66, 8.31, 9.76], "N2": [6.32, 10.65, 8.86], "N3": [9.03, 11.58, 1.66], "N4": [0.38, 2.73, 5.43], "N5": [5.75, 4.04, 0.46], "N6": [9.39, 2.13, 3.01], "N7": [0.46, 5.58, 5.05], "N8": [8.71, 9.1, 3.46], "N9": [8.63, 5.84, 7.69], "N10": [0.14, 0.65, 1.58], "N11": [6.67, 2.21, 2.33], "N12": [10.75, 4.31, 6.97], "N13": [6.75, 9.85, 6.01], "N14": [4.08, 11.04, 10.7], "N15": [3.14, 1.03, 8.37], "N16": [11.04, 7.17, 7.24], "N17": [11.23, 8.55, 4.75], "N18": [7.51, 11.49, 4.0], "N19": [1.23, 5.93, 2.29], "N20": [3.11, 2.29, 5.88], "O21": [8.53, 3.52, 9.01], "O22": [10.58, 6.41, 0.52], "O23": [11.06, 1.41, 7.45], "O24": [10.73, 4.4, 2.2], "O25": [3.9, 9.74, 8.29], "O26": [10.17, 6.84, 2.97], "O27": [8.75, 8.47, 7.62], "O28": [2.94, 11.08, 1.73], "O29": [3.9, 3.63, 8.17], "O30": [2.16, 3.85, 3.79], "O31": [10.66, 10.77, 3.22], "O32": [3.96, 5.94, 7.03], "O33": [4.07, 2.56, 1.99], "O34": [8.33, 3.08, 0.31], "O35": [1.47, 10.13, 3.6], "O36": [3.3, 7.2, 0.8], "O37": [1.34, 1.04, 10.48], "O38": [1.55, 10.59, 7.69], "O39": [4.62, 1.1, 4.02], "O40": [4.81, 9.13, 1.45], "O41": [5.85, 6.69, 0.59], "O42": [3.05, 4.59, 0.67], "O43": [1.83, 1.27, 3.64], "O44": [1.87, 7.54, 6.35], "O45": [5.56, 0.97, 6.52], "O46": [10.76, 10.06, 7.71], "O47": [6.25, 8.66, 4.02], "O48": [3.63, 11.07, 6.06], "O49": [3.56, 2.44, 10.71], "O50": [9.65, 4.41, 4.5], "O51": [1.16, 6.38, 10.83], "O52": [8.02, 4.45, 2.36], "O53": [11.61, 11.2, 5.51], "O54": [8.81, 10.16, 10.03], "O55": [7.75, 1.23, 9.98], "O56": [11.31, 10.87, 10.62], "O57": [6.25, 4.62, 7.84], "O58": [5.22, 0.18, 1.65], "O59": [4.95, 8.57, 10.26], "O60": [7.26, 5.57, 10.06], "O61": [10.77, 5.58, 9.39], "O62": [6.6, 7.23, 6.44], "O63": [3.04, 6.22, 4.48], "O64": [4.67, 5.67, 9.63], "O65": [4.3, 8.2, 5.75], "O66": [10.1, 9.19, 1.02], "O67": [8.22, 11.56, 7.68], "O68": [10.29, 2.01, 10.48], "O69": [8.93, 7.15, 5.3], "Si70": [2.94, 1.07, 10.08], "Si71": [4.12, 3.39, 0.61], "Si72": [5.16, 1.51, 2.57], "Si73": [10.22, 0.91, 2.2], "Si74": [3.32, 6.95, 5.93], "Si75": [3.11, 10.95, 7.59], "Si76": [11.1, 5.98, 1.97], "Si77": [7.33, 9.91, 4.32], "Si78": [1.48, 0.11, 2.59], "Si79": [4.7, 5.01, 8.13], "Si80": [7.89, 1.13, 2.8], "Si81": [7.65, 4.85, 8.64], "Si82": [8.73, 2.47, 10.25], "Si83": [4.25, 1.02, 5.56], "Si84": [11.66, 11.25, 7.12], "Si85": [5.82, 5.58, 10.8], "Si86": [10.34, 5.67, 7.84], "Si87": [4.74, 7.85, 0.46], "Si88": [5.88, 8.44, 5.6], "Si89": [10.32, 8.54, 8.07], "Si90": [9.41, 10.02, 2.23], "Si91": [8.19, 7.19, 6.76], "Si92": [10.2, 9.68, 10.7], "Si93": [9.71, 7.88, 4.1], "Si94": [9.41, 3.85, 3.0], "Si95": [1.88, 2.52, 4.67], "Si96": [2.24, 5.98, 0.85], "Si97": [0.07, 2.6, 7.14], "Si98": [2.92, 2.53, 7.57], "Si99": [11.06, 4.46, 5.28], "Si100": [11.49, 0.99, 10.96], "Si101": [11.18, 6.78, 10.39], "Si102": [7.14, 3.5, 1.34], "Si103": [1.76, 5.41, 3.88], "Si104": [6.72, 11.09, 7.17], "Si105": [0.36, 7.08, 5.94], "Si106": [4.88, 10.02, 9.55], "Si107": [7.88, 11.23, 9.26], "Si108": [11.73, 10.12, 4.33], "Si109": [4.36, 10.63, 1.11], "Br110": [1.4, 2.96, 7.97]}}, "gap_in_hse06_ev": 5.06, "gap_in_r2scan_ev": 4.09, "levels": [{"charges": "+1/0", "above_valence_edge_in_hse06_ev": 2.52, "below_conduction_edge_in_hse06_ev": 2.55, "above_valence_edge_in_r2scan_ev": 1.74}, {"charges": "0/−1", "above_valence_edge_in_hse06_ev": 1.76, "below_conduction_edge_in_hse06_ev": 3.3, "above_valence_edge_in_r2scan_ev": 1.13}, {"charges": "+1/−1", "above_valence_edge_in_hse06_ev": 2.14, "below_conduction_edge_in_hse06_ev": 2.92, "above_valence_edge_in_r2scan_ev": 1.44}], "vertical_levels": [{"from_charge": "+1", "to_charge": "0", "above_valence_edge_in_hse06_ev": 4.86, "below_conduction_edge_in_hse06_ev": 0.2}, {"from_charge": "0", "to_charge": "+1", "above_valence_edge_in_hse06_ev": -0.1, "below_conduction_edge_in_hse06_ev": 5.17, "notes_on_hse06": ["Here it lies within the valence band."]}, {"from_charge": "0", "to_charge": "−1", "above_valence_edge_in_hse06_ev": 3.48, "below_conduction_edge_in_hse06_ev": 1.58}, {"from_charge": "−1", "to_charge": "0", "above_valence_edge_in_hse06_ev": 0.48, "below_conduction_edge_in_hse06_ev": 4.58}], "u_by_charge_in_hse06_ev": {"0": -0.75}, "states_in_hse06": [{"charge": "+1", "unpaired_electrons": 0, "lowest_of_the_charges_tried_at_fermi_levels": "below 2.14 eV", "formation_energy_in_r2scan_ev": 4.23, "correction_included_in_hse06_ev": 0.47, "bonds_of_the_added_Br": "Si at 2.31, Si at 2.32 Å", "unpaired_electrons_tried_in_either_method": [0], "starts": {"HSE06": 1, "r²SCAN": 8}, "largest_force_ev_per_angstrom": 0.03, "relaxed_positions_of_atoms_that_moved_over_0.15_angstrom": {"O29": [4.27, 3.51, 8.1], "O57": [6.38, 4.73, 7.79], "Si97": [-0.12, 2.62, 7.12], "Si98": [3.21, 2.48, 7.56], "Br110": [1.43, 3.54, 8.58]}}, {"charge": "0", "unpaired_electrons": 1, "carriers": "on or beside the defect", "formation_energy_in_r2scan_ev": 5.97, "bonds_of_the_added_Br": "Si at 2.43, Si at 2.61 Å", "shortest_new_or_shortened_unbridged_contacts_between_the_films_cations": ["Si97–Si98 at 2.59 Å"], "atoms_with_most_spin": [{"atom": "Br110", "spin": 0.28}, {"atom": "Si98", "spin": 0.25, "from_the_added_atom_angstrom": 2.6, "bonds": "O at 1.60, N at 1.72, N at 1.73, Si at 2.59, Br at 2.61 Å"}, {"atom": "Si97", "spin": 0.2, "from_the_added_atom_angstrom": 2.4, "bonds": "O at 1.66, N at 1.73, N at 1.77, Br at 2.43, Si at 2.59 Å"}], "unpaired_electrons_tried_in_either_method": [1], "starts": {"HSE06": 1, "r²SCAN": 16}, "largest_force_ev_per_angstrom": 0.03, "relaxed_positions_of_atoms_that_moved_over_0.15_angstrom": {"O23": [11.23, 1.44, 7.5], "O37": [1.36, 0.92, 10.56], "O61": [10.61, 5.66, 9.41], "Si97": [0.25, 2.65, 7.22], "Br110": [1.19, 3.54, 9.27]}}, {"charge": "−1", "unpaired_electrons": 0, "carriers": "on or beside the defect", "lowest_of_the_charges_tried_at_fermi_levels": "above 2.14 eV", "formation_energy_in_r2scan_ev": 7.1, "correction_included_in_hse06_ev": 0.18, "bonds_of_the_added_Br": "Si at 2.61 Å", "shortest_new_or_shortened_unbridged_contacts_between_the_films_cations": ["Si97–Si98 at 2.30 Å"], "unpaired_electrons_tried_in_either_method": [0, 2], "starts": {"HSE06": 1, "r²SCAN": 15}, "largest_force_ev_per_angstrom": 0.027, "relaxed_positions_of_atoms_that_moved_over_0.15_angstrom": {"N9": [8.62, 5.73, 7.57], "N12": [10.97, 4.34, 7.01], "N15": [2.99, 1.06, 8.34], "O23": [11.23, 1.45, 7.49], "O29": [3.71, 3.63, 8.09], "O37": [1.38, 0.76, 10.58], "O38": [1.54, 10.5, 7.51], "O53": [11.44, 11.23, 5.51], "O61": [10.52, 5.71, 9.42], "Si97": [0.39, 2.66, 7.26], "Si98": [2.68, 2.54, 7.47], "Br110": [0.96, 3.45, 9.68]}}], "notes_on_the_results": {"warnings": ["HSE06 often shares a hole between two O in silica, as at five of our six sites of Al there, where spin resonance finds it on one."]}}